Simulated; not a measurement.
{"material": "amorphous SiO₂/largely crystalline HfO₂ with an oxide layer of 75% Ba and 25% La", "family": "dipole layers between amorphous silica and largely crystalline hafnia", "design": {"dopant": "Ba", "codopant": "La", "share": 25}, "added_cations_1e14_per_cm2": {"Ba": 5.44, "La": 1.81}, "method": "Learned potentials made this structure. NEP89 quenched the two films, and PET-MAD relaxed them, and then, with every mass set to 25 u, melted the middle of the stack at 5000 K, held it at 3200 K for 4.5 ps, cooled it to 1400 K in 9 ps and then to 100 K, and relaxed it. r²SCAN at 500 eV (PAW, Γ point, dipole correction) then relaxed it for up to 12 steps, towards 0.12 eV/Å. Atoms tagged 0 stayed where the potentials put them, and those tagged 2 moved as one body. The undoped stacks' and crystalline oxides' values were calculated beforehand in the DFT code, with the same PAW files. A threshold shift is the vacuum step of a blank, which is the same stack with a layer of HfO₂, less this stack's.", "check_against_measurements": "This method missed its check: for six elements, differences between mean shifts were 0.32 V off, where 0.25 was allowed and predicting no change gives 0.44. That supports a large change's direction, and not its size. The other quantities are unchecked. No measured shift was compared for Ba.", "limits": "There is no silicon channel, gate metal or fixed charge, and the layer was put at the interface by hand. The potentials have no explicit long-range electrostatics. PET-MAD's energies favour large dipoles more than r²SCAN's do, so it probably exaggerates differences between layers. The slab's free faces can set its gap. The melt's height is fixed by an assumed volume for each oxide, which the added thickness mostly repeats.", "note": "This is one small glass. Its step scatters from glass to glass by 0.6 to 1.2 V, depending on the layer, so only the mean of many is a prediction. A state's shares are as the DFT code divides it among the atoms, and another division would give other shares.", "zero_of_the_shifts": "The blank only adds HfO₂ to HfO₂, which should shift nothing, yet its vacuum step lies 0.26 ± 0.05 V from that of the stack with no layer, for an unknown cause. So the zero of these shifts is unsure by about that much, and those from the blank were mostly more negative than the measured ones.", "threshold_shift_of_all_cells_V": {"mean": -1.266, "standard_error": 0.076, "cells": 128, "mean_from_the_stack_with_no_layer": -1.001}, "r2SCAN": {"vacuum_step_hafnia_less_silica_eV": 0.233, "slab_gap_eV": 3.254, "highest_filled_state_shares": {"O": 0.95, "Si": 0.0, "Hf": 0.04, "Ba": 0.0, "La": 0.01}, "lowest_empty_state_shares": {"O": 0.67, "Si": 0.24, "Hf": 0.0, "Ba": 0.06, "La": 0.03}, "threshold_shift_V": -2.618, "largest_force_left_eV_per_angstrom": 0.116, "dopants": {"Ba": {"effective_coordination_number": 4.95, "oxygen_bond_angstrom": 2.668, "share_of_its_oxygens_on_Si": 0.78, "share_of_its_oxygens_on_Hf": 0.48}, "La": {"effective_coordination_number": 4.76, "oxygen_bond_angstrom": 2.423, "share_of_its_oxygens_on_Si": 0.45, "share_of_its_oxygens_on_Hf": 0.64}}, "Si_O_Si_bridges": 39, "oxygens_on_one_Si": 18, "O_O_bonds": 0}, "structure_from_the_learned_potentials": {"cell_angstrom": [10.5, 10.5, 30.0], "elements": "O Si Si Si O O O Si O O O Si Si O Si O Si Si Si O Si O O Si O O O Si Si O O O O O Si O O Si O O Si O O O O Si O O Si O O O O Si O Si O O O Si Si O O Si O O O O O O O O Hf O O Hf O O O O Hf O O Hf Hf O Hf O O O Hf O Hf O O O O O Hf O Hf O O O Hf O O Hf O O Hf Hf O O Hf O O O O Hf Hf O O O O Hf O Hf O O Hf O O O Hf O O O Hf O Hf O O Hf O Ba O La O Ba Ba O O Ba O La O Ba Ba O O", "tags": "11100011111001000110111001011001110001011000001100101011000001110010000121212211121221122211111221212111221211112122221122111122221211222222112111111111111111111", "positions_angstrom": [[8.356, 4.397, 12.102], [4.484, 5.259, 13.893], [6.221, 7.5, 9.358], [1.159, 3.825, 6.132], [6.919, 7.622, 6.148], [6.469, 1.469, 6.369], [10.238, 4.109, 10.042], [9.887, 1.349, 11.915], [3.487, 1.831, 16.105], [8.658, 9.512, 10.875], [4.022, 10.271, 11.514], [8.874, 3.632, 6.457], [10.361, 4.846, 8.632], [0.037, 2.876, 12.228], [3.841, 4.795, 5.936], [1.033, 4.197, 7.718], [7.846, 0.888, 7.046], [7.895, 0.239, 10.224], [3.69, 9.323, 10.235], [4.77, 3.497, 5.537], [6.612, 7.296, 12.322], [0.496, 0.672, 10.844], [8.957, 3.382, 15.589], [8.081, 8.376, 7.031], [1.217, 0.791, 8.368], [8.095, 7.384, 12.925], [1.856, 8.238, 7.549], [9.867, 4.356, 11.647], [0.907, 10.219, 9.591], [8.982, 2.022, 6.751], [10.392, 9.069, 9.001], [5.65, 6.212, 13.121], [4.843, 8.189, 10.047], [5.947, 8.781, 12.537], [2.26, 1.358, 7.266], [3.602, 4.779, 7.535], [3.718, 9.927, 8.759], [3.122, 0.733, 17.283], [2.317, 4.683, 5.343], [8.538, 1.586, 11.006], [1.69, 6.462, 15.024], [7.567, 8.204, 8.591], [1.594, 2.268, 6.117], [10.159, 4.002, 5.506], [4.715, 6.122, 5.614], [6.066, 3.047, 6.42], [3.219, 6.221, 14.344], [6.317, 0.25, 10.664], [0.318, 7.854, 8.025], [0.245, 6.421, 8.798], [2.029, 9.199, 10.353], [8.157, 9.908, 6.49], [0.174, 5.667, 12.066], [4.162, 3.597, 8.477], [1.722, 10.434, 16.824], [5.607, 10.312, 12.078], [7.372, 3.883, 5.895], [3.384, 2.216, 8.078], [7.768, 0.681, 8.632], [3.17, 9.232, 7.383], [5.41, 7.195, 6.624], [4.135, 3.836, 10.031], [6.761, 6.817, 10.731], [0.257, 10.41, 17.665], [5.585, 6.609, 8.139], [2.811, 0.039, 6.489], [4.057, 4.02, 12.988], [9.612, 7.793, 6.904], [8.996, 4.578, 7.78], [4.389, 8.449, 6.692], [5.712, 3.369, 7.992], [5.874, 0.897, 13.185], [4.164, 0.03, 24.228], [9.568, 4.864, 20.661], [5.636, 0.031, 22.843], [5.419, 9.905, 19.408], [2.871, 8.788, 24.6], [8.156, 7.03, 22.649], [9.348, 8.944, 20.87], [6.221, 8.785, 21.021], [0.558, 3.631, 20.024], [8.159, 3.53, 22.65], [0.729, 6.939, 19.322], [4.164, 3.531, 24.231], [6.748, 5.284, 23.135], [3.58, 8.859, 19.631], [5.131, 3.0, 16.385], [5.631, 7.032, 22.841], [0.065, 1.78, 24.651], [0.064, 8.782, 24.654], [8.602, 2.734, 17.35], [1.672, 5.269, 21.096], [7.919, 3.574, 20.488], [7.522, 10.213, 18.986], [4.734, 3.656, 18.08], [2.911, 0.032, 22.642], [5.312, 8.78, 24.656], [4.272, 6.151, 20.026], [9.416, 3.53, 24.231], [10.204, 3.878, 18.081], [1.498, 5.285, 23.129], [1.666, 2.009, 20.958], [9.48, 2.175, 20.051], [4.39, 0.808, 20.339], [1.501, 1.783, 23.128], [0.38, 7.034, 22.838], [1.596, 8.771, 21.112], [6.751, 1.781, 23.136], [7.123, 1.733, 21.016], [9.913, 1.186, 17.043], [8.202, 8.063, 17.765], [9.71, 7.05, 20.738], [5.636, 3.532, 22.844], [6.673, 5.13, 21.05], [1.5, 8.783, 23.127], [0.385, 0.032, 22.837], [0.062, 5.282, 24.654], [5.309, 5.282, 24.657], [0.507, 10.484, 19.259], [6.124, 6.937, 20.262], [9.414, 7.032, 24.231], [8.162, 0.025, 22.65], [9.355, 6.475, 17.209], [7.432, 3.721, 18.615], [7.244, 8.134, 16.072], [8.679, 0.292, 20.498], [2.909, 3.533, 22.647], [9.419, 0.029, 24.23], [8.122, 5.284, 24.604], [8.125, 1.783, 24.606], [2.41, 0.107, 20.342], [2.869, 5.287, 24.6], [8.111, 6.944, 19.583], [1.968, 4.435, 18.773], [6.749, 8.781, 23.134], [2.904, 7.041, 22.645], [0.383, 3.534, 22.838], [2.872, 1.784, 24.599], [4.161, 7.033, 24.229], [5.312, 1.781, 24.657], [2.548, 7.091, 20.433], [2.68, 1.445, 18.649], [8.122, 8.781, 24.607], [0.662, 5.679, 17.61], [5.238, 4.717, 15.251], [4.528, 7.744, 16.573], [9.774, 9.194, 17.268], [10.182, 7.919, 12.141], [1.999, 6.966, 16.564], [7.76, 10.499, 14.986], [2.634, 2.633, 11.463], [0.892, 5.084, 15.456], [6.048, 7.947, 18.51], [6.313, 3.261, 11.531], [6.784, 1.96, 16.495], [3.833, 3.426, 20.068], [0.805, 7.45, 14.102], [8.464, 5.725, 14.905], [0.77, 2.476, 15.174], [9.833, 0.557, 13.284], [4.457, 10.296, 17.486]]}, "structure_after_r2SCAN": {"cell_angstrom": [10.5, 10.5, 30.0], "elements": "O Si Si Si O O O Si O O O Si Si O Si O Si Si Si O Si O O Si O O O Si Si O O O O O Si O O Si O O Si O O O O Si O O Si O O O O Si O Si O O O Si Si O O Si O O O O O O O O Hf O O Hf O O O O Hf O O Hf Hf O Hf O O O Hf O Hf O O O O O Hf O Hf O O O Hf O O Hf O O Hf Hf O O Hf O O O O Hf Hf O O O O Hf O Hf O O Hf O O O Hf O O O Hf O Hf O O Hf O Ba O La O Ba Ba O O Ba O La O Ba Ba O O", "tags": "11100011111001000110111001011001110001011000001100101011000001110010000121212211121221122211111221212111221211112122221122111122221211222222112111111111111111111", "positions_angstrom": [[8.458, 4.462, 12.147], [4.588, 5.36, 13.857], [6.221, 7.511, 9.354], [1.159, 3.825, 6.132], [6.919, 7.622, 6.148], [6.469, 1.469, 6.369], [10.199, 4.133, 10.033], [9.95, 1.419, 11.874], [3.368, 2.045, 15.846], [8.669, 9.577, 10.853], [4.027, 10.287, 11.48], [8.874, 3.632, 6.457], [10.361, 4.846, 8.632], [0.141, 2.925, 12.169], [3.841, 4.795, 5.936], [1.033, 4.197, 7.718], [7.846, 0.888, 7.046], [7.911, 0.306, 10.228], [3.685, 9.313, 10.23], [4.77, 3.497, 5.537], [6.685, 7.404, 12.293], [0.542, 0.688, 10.83], [8.834, 3.469, 15.402], [8.081, 8.376, 7.031], [1.217, 0.791, 8.368], [8.167, 7.472, 12.879], [1.856, 8.238, 7.549], [9.958, 4.418, 11.654], [0.911, 10.222, 9.588], [8.982, 2.022, 6.751], [10.392, 9.069, 9.001], [5.728, 6.335, 13.1], [4.84, 8.188, 10.035], [6.002, 8.881, 12.485], [2.26, 1.358, 7.266], [3.602, 4.779, 7.535], [3.718, 9.927, 8.759], [2.975, 0.963, 17.038], [2.317, 4.683, 5.343], [8.593, 1.654, 10.969], [1.753, 6.625, 14.864], [7.567, 8.204, 8.591], [1.594, 2.268, 6.117], [10.159, 4.002, 5.506], [4.715, 6.122, 5.614], [6.066, 3.047, 6.42], [3.287, 6.277, 14.249], [6.33, 0.35, 10.647], [0.318, 7.854, 8.025], [0.245, 6.421, 8.798], [2.03, 9.178, 10.336], [8.157, 9.908, 6.49], [0.311, 5.715, 12.004], [4.162, 3.597, 8.477], [1.629, 10.587, 16.558], [5.606, 10.398, 12.046], [7.372, 3.883, 5.895], [3.384, 2.216, 8.078], [7.768, 0.681, 8.632], [3.17, 9.232, 7.383], [5.41, 7.195, 6.624], [4.13, 3.808, 10.034], [6.787, 6.855, 10.719], [0.159, 10.574, 17.397], [5.585, 6.609, 8.139], [2.811, 0.039, 6.489], [4.242, 4.091, 12.959], [9.612, 7.793, 6.904], [8.996, 4.578, 7.78], [4.389, 8.449, 6.692], [5.712, 3.369, 7.992], [5.79, 1.023, 13.126], [3.921, 0.273, 23.962], [9.356, 5.083, 20.382], [5.393, 0.274, 22.577], [5.231, 10.176, 19.184], [2.628, 9.03, 24.334], [7.913, 7.272, 22.382], [9.144, 9.178, 20.585], [6.037, 9.036, 20.762], [0.366, 3.865, 19.762], [7.916, 3.773, 22.383], [0.546, 7.19, 19.047], [3.921, 3.773, 23.964], [6.505, 5.526, 22.868], [3.397, 9.138, 19.386], [5.095, 3.095, 16.255], [5.388, 7.274, 22.574], [-0.178, 2.023, 24.385], [-0.179, 9.024, 24.387], [8.513, 2.882, 17.202], [1.404, 5.556, 20.844], [7.702, 3.837, 20.203], [7.358, 10.436, 18.722], [4.686, 3.665, 17.965], [2.667, 0.274, 22.376], [5.069, 9.022, 24.39], [4.089, 6.414, 19.796], [9.173, 3.773, 23.965], [10.124, 4.098, 17.788], [1.254, 5.528, 22.862], [1.429, 2.249, 20.689], [9.254, 2.402, 19.661], [4.186, 1.072, 20.098], [1.258, 2.025, 22.861], [0.137, 7.276, 22.572], [1.384, 8.989, 20.85], [6.508, 2.023, 22.87], [6.911, 1.975, 20.727], [9.846, 1.362, 16.799], [8.062, 8.274, 17.562], [9.557, 7.286, 20.493], [5.393, 3.774, 22.577], [6.432, 5.341, 20.77], [1.257, 9.026, 22.86], [0.142, 0.275, 22.571], [-0.181, 5.525, 24.387], [5.066, 5.525, 24.39], [0.39, 10.649, 18.986], [5.946, 7.184, 20.003], [9.171, 7.274, 23.964], [7.919, 0.267, 22.384], [9.229, 6.702, 16.984], [7.35, 4.051, 18.305], [7.116, 8.324, 15.868], [8.461, 0.531, 20.249], [2.665, 3.776, 22.38], [9.176, 0.271, 23.963], [7.879, 5.526, 24.338], [7.882, 2.026, 24.339], [2.21, 0.328, 20.088], [2.625, 5.53, 24.333], [7.937, 7.16, 19.352], [1.837, 4.702, 18.574], [6.506, 9.024, 22.867], [2.661, 7.283, 22.378], [0.14, 3.776, 22.572], [2.629, 2.026, 24.333], [3.918, 7.275, 23.962], [5.069, 2.023, 24.39], [2.36, 7.327, 20.173], [2.478, 1.673, 18.379], [7.879, 9.023, 24.34], [0.549, 5.919, 17.374], [5.352, 4.861, 15.215], [4.45, 8.132, 16.256], [9.632, 9.396, 16.981], [10.27, 7.973, 12.095], [2.01, 7.135, 16.403], [7.854, 10.674, 14.892], [2.806, 2.563, 11.666], [0.818, 5.331, 15.231], [5.868, 8.197, 18.269], [6.412, 3.362, 11.475], [6.724, 2.047, 16.38], [3.658, 3.648, 19.906], [1.082, 7.725, 13.893], [8.124, 5.781, 14.882], [0.695, 2.729, 15.063], [9.884, 0.652, 13.246], [4.342, 10.583, 17.26]]}, "run_times": ["melt and quench of 2 cells with the learned potential PET-MAD, 64 runs (161 atoms): 2,527 to 5,559 s each on 4 vCPUs (AMD EPYC, Intel Xeon).", "r²SCAN relaxation, 128 runs (161 atoms): 138 to 1,475 s each on 16 vCPUs (AMD EPYC, Intel Xeon).", "HSE06 single point, 4 runs (161 atoms): 414 to 770 s each on 16 vCPUs (AMD EPYC, Intel Xeon)."]}